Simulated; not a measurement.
{"formula": "V4Mn5Fe", "space_group": "P4/mmm", "property": "relaxed structure and formation energy", "method": {"name": "r²SCAN", "program": "dft", "known_error": "On magnetic metals in our tests, it missed measured formation enthalpies by 0.08 eV per atom and volumes by 2% on average. Its competing phases and elements may have used any of our builds. Put on one zero, their energies agreed within 0.13 meV per atom in nine of ten, but about one magnetic run in fifty ended in another state."}, "notes": ["A learned potential took the relaxation's first steps, and DFT finished it. No distortion of lower symmetry was looked for, except any that an order of spins or orbitals brings, so the crystal may be unstable against one.", "The hull is built from a list of measured and predicted phases of these elements, in the same method. Most of those were relaxed by a learned potential and then loosely by DFT, which in a few left the potential's cell as it was.", "In our tests the cohesive energies of 22 transition metals missed by 0.4 eV per atom on average, and a compound carries its elements' errors in proportion.", "The states at the Fermi level are averaged over about 0.1 eV.", "A label such as V1 counts that element's sites, in the structure's order.", "The formation energy is relative to bcc V, antiferromagnetic δ-Mn (lower in r²SCAN than its usual form) and ferromagnetic bcc Fe.", "Our list of phases has no other structure of this formula, so none was compared.", "r²SCAN puts the magnetic metals Cr, Fe and Co too low in energy beside many of their compounds, so one that has been made can seem unstable, most of all where that element is among its competing phases. In our tests, the formation energies of CoSb, Co₂P, Zr₂Co, HfCo₂, FeGe, FeSi and Cr₃Si lay about 0.1 to 0.2 eV per atom above measured ones, but those of Pt's alloys with Cr or Fe (CrPt₃, FePt, FePt₃ and Fe₃Pt) lay about as far below.", "r²SCAN can give a metal moments that are too large, or that the real one lacks, and can choose the wrong order.", "r²SCAN's large moments on V made several metals' volumes over 5% too large in our tests."], "structure": {"cell": {"a": 2.983, "c": 14.707}, "sites": [["V", "2g", 0, 0, 0.1011], ["V", "2g", 0, 0, 0.3036], ["Mn", "1c", 0.5, 0.5, 0], ["Mn", "2h", 0.5, 0.5, 0.2009], ["Mn", "2h", 0.5, 0.5, 0.3988], ["Fe", "1b", 0, 0, 0.5]], "relaxed_in": "r²SCAN", "before_relaxation": {"source": "a calculated one from the Alexandria database", "space_group": "P4/mmm", "cell": {"a": 2.874, "c": 14.217}, "sites": [["V", "2g", 0, 0, 0.1011], ["V", "2g", 0, 0, 0.3034], ["Mn", "1c", 0.5, 0.5, 0], ["Mn", "2h", 0.5, 0.5, 0.2017], ["Mn", "2h", 0.5, 0.5, 0.4017], ["Fe", "1b", 0, 0, 0.5]]}}, "values": {"formation_energy_eV_per_atom": -0.137, "energy_above_hull_meV_per_atom": 48, "cohesive_energy_eV_per_atom": 4.09, "band_gap_eV": 0.0, "states_at_fermi_level_per_eV_per_atom": 0.64, "unenhanced_sommerfeld_coefficient_mJ_per_K2_per_mol_of_atoms": 1.51, "density_g_per_cm3": 6.78, "volume_Å3_per_atom": 13.09, "magnetic_order": "ferrimagnetic", "kind_of_order_is_decided_in_this_method": true, "net_moment_μB_per_formula_unit": 6.97, "dimensions_of_bonding": 3, "is_polar": false, "nearest_neighbours_Å": {"V–Mn": 2.53, "Mn–Fe": 2.58}, "neighbours": {"V1": "8 Mn (4 at 2.57 and 4 at 2.58 Å) and 6 V (1 at 2.97 and 5 at 2.98 Å)", "V2": "8 Mn (4 at 2.53 and 4 at 2.59 Å), 1 Fe at 2.89 Å and 5 V at 2.98 Å", "Mn1": "8 V at 2.58 Å and 6 Mn (2 at 2.95 and 4 at 2.98 Å)", "Mn2": "8 V (4 at 2.57 and 4 at 2.59 Å) and 6 Mn (1 at 2.91, 1 at 2.95 and 4 at 2.98 Å)", "Mn3": "4 V at 2.53 Å, 4 Fe at 2.58 Å and 6 Mn (1 at 2.91 and 5 at 2.98 Å)", "Fe": "8 Mn at 2.58 Å, 2 V at 2.89 Å and 4 Fe at 2.98 Å"}, "lowest_mixture_of_other_formulas": [{"formula": "VMn", "space_group": "Pm-3m", "share_of_atoms": 0.543, "formation_energy_eV_per_atom": -0.224, "structure_is_from": "the Materials Project"}, {"formula": "VMn2", "space_group": "I4/mmm", "share_of_atoms": 0.343, "formation_energy_eV_per_atom": -0.161, "structure_is_by_analogy": true}, {"formula": "VFe7", "space_group": "I4/mmm", "share_of_atoms": 0.114, "formation_energy_eV_per_atom": -0.08, "structure_is_from": "our own calculations"}], "energy_above_that_mixture_meV_per_atom": 48}, "run_times": {"relaxation_and_ground_state": ["The learned potential PET-OMat, first guess at the structure, which DFT may not use (10 atoms): 12 s on 4 vCPUs (AMD EPYC).", "r²SCAN single point, 9 runs (10 atoms, spin-polarised): from 35 s (72 k-points) to 1.9 min (288 k-points, light settings) on 4 vCPUs (AMD EPYC), summing to 12 min.", "r²SCAN single point, 7 runs (10 atoms, 288 k-points, spin-polarised, light settings): 1.7 to 3.0 min each on 16 vCPUs (AMD EPYC), summing to 16 min.", "r²SCAN relaxation, 3 runs (10 atoms, spin-polarised): from 15 s (324 k-points, 7 steps) to 59 s (324 k-points, 12 steps) on 16 vCPUs (AMD EPYC), summing to 1.8 min.", "r²SCAN single point, 81 runs (10 atoms): from 10 s (288 k-points, light settings) to 75 s (676 k-points, spin-polarised) on 4 vCPUs (AMD EPYC), summing to 43 min.", "r²SCAN single point (20 atoms, 144 k-points, spin-polarised, light settings): 16 s on 16 vCPUs (AMD EPYC).", "r²SCAN single point with band energies (10 atoms, 676 k-points, bands at 169 k-points, spin-polarised): 21 s on 16 vCPUs (AMD EPYC).", "Together these used 8.5 vCPU-hours."]}}